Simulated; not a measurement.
{"formula": "MnAmS3", "space_group": "Pnma", "property": "electric field gradients and quadrupole couplings", "method": {"name": "r²SCAN", "program": "dft", "known_error": "In our tests on 74 crystals, none a known magnet or with a U, 83 quadrupole couplings lay typically 10% from the measured ones, but small ones can be far off, and in four salts with nearly degenerate d orbitals Fe's Mössbauer splittings were mostly 1.6 to 3 times too large."}, "notes": ["The gradients are for atoms at rest. Vzz is the tensor's principal value of largest size. A coupling is the size of eQVzz/h, for the isotope's tabulated quadrupole moment Q (Stone, IAEA, INDC(NDS)-0833, 2021). A site's number counts its element's sites in the structure's order.", "Spin–orbit coupling is left out, which can move the gradients at and beside Am. In our tests it moved some heavy elements' by next to nothing, and Bi's in Bi₂Se₃ by over half.", "The gradients are those of the magnetic state, whose order, uneven filling of the orbitals or slight distortion can give a site a gradient or an asymmetry that the structure's symmetry forbids. Where it makes a site's atoms differ, the largest is given. An NQR line leaves out the hyperfine field of that order, which would split it.", "The remaining notes are on the crystal's structure and ground state.", "Nearly all the compounds of Am from which the hull is built are copies of like elements' compounds, so a missing competing phase is likelier than usual.", "A partly filled 5f shell has several states in r²SCAN, and a calculation can end in one that is up to 0.1 eV per atom above the lowest, with another gap and another ranking of the magnetic orders. In our tests against measurement, r²SCAN bound trivalent americium too weakly, by about 0.8 eV for each Am atom, and tetravalent by 0.4. So it can make americium divalent where it really isn't.", "The ground state's moments on americium are the spins alone, without the orbital moments that spin–orbit coupling brings. In trivalent americium, the usual kind, the orbital moment cancels the spin, so americium may really have no moment.", "r²SCAN puts the filled 5f levels of americium too high and the empty ones too low, which can close a gap, and then makes its magnetic order unreliable.", "Without a U, r²SCAN can turn an insulating sulfide or selenide with moments into a metal, as r²SCAN did GaV₄S₈ in our tests, though most such metals had no gap in HSE06 either.", "r²SCAN can give a metal moments that are too large, or that the real one lacks, and can choose the wrong order."], "caution": "Some of these results are doubtful; see the notes after them.", "values": {"sites": {"Mn": {"Vzz_1e21_V_per_m2": 1.55, "asymmetry": 0.59, "Vzz_axis": "at 84° to its shortest bond (to S)", "isotope": "55Mn", "quadrupole_coupling_size_MHz": 12.3, "highest_NQR_line_MHz": 3.5}, "Am": {"Vzz_1e21_V_per_m2": null}, "S1": {"Vzz_1e21_V_per_m2": 0.89, "asymmetry": 0.86, "isotope": "33S", "quadrupole_coupling_size_MHz": 1.5, "highest_NQR_line_MHz": 0.837}, "S2": {"Vzz_1e21_V_per_m2": -6.19, "asymmetry": 0.43, "isotope": "33S", "quadrupole_coupling_size_MHz": 10.4, "highest_NQR_line_MHz": 5.35}, "S3": {"Vzz_1e21_V_per_m2": 4.92, "asymmetry": 0.27, "isotope": "33S", "quadrupole_coupling_size_MHz": 8.25, "highest_NQR_line_MHz": 4.17}}}, "structure": {"cell": {"a": 7.704, "b": 3.758, "c": 13.18}, "sites": [["Mn", "4c", 0.1617, 0.25, 0.0549], ["Am", "4c", 0.405, 0.25, 0.8284], ["S", "4c", 0.0206, 0.25, 0.8914], ["S", "4c", 0.1553, 0.25, 0.4954], ["S", "4c", 0.3076, 0.25, 0.2117]], "relaxed_in": "r²SCAN", "starting_structure": "a guess, made by putting other elements into another crystal's structure, with its cell estimated from like compounds, by learned potentials and a fit to DFT's volumes"}, "ground_state": {"method": "r²SCAN", "program": "dft", "energy_above_hull_meV_per_atom": 9, "magnetic_order": "ferromagnetic"}, "notes_on_the_results": {"notes": ["In 10²¹ V/m², Vzz comes out as +9.2 (asymmetry 0.08) at Am. That isn't given as a value, since the f shell may be partly filled, and this calculation can't be relied on for which of its orbitals are filled.", "By Löwdin's projections, Mn's d orbitals hold 5.34 electrons, and dxy + dx²−y² − (dxz + dyz)/2 − dz² is +0.01, with z along the axis of Vzz. These counts move charge from anions to cations, so they compare only between sites with like neighbours, and to about 0.03 electron. A positive imbalance makes Vzz more positive, but uneven p orbitals, which aren't counted, often outweigh it.", "At S1, S2 and S3, a coarser mesh of k-points may change the gradient by up to a quarter, or by 0.04 × 10²¹ V/m² where it is small.", "Where the asymmetry is near 1, Vzz's sign and axis say little.", "The remaining notes are on the crystal's structure and ground state.", "Spin–orbit coupling takes the ground state's density of states at the Fermi level from 0.51 to 0.68 per eV per atom. So large a change may come from a sharp peak, and is then unreliable."]}, "run_times": {"this_property": ["r²SCAN single point with electric field gradients, 2 runs (20 atoms, spin-polarised): 1.8 min (240 k-points) and 2.9 min (504 k-points) on 16 vCPUs (Intel Xeon).", "r²SCAN single point (20 atoms, 240 k-points, spin-polarised): 1.7 min on 16 vCPUs (Intel Xeon).", "Together these used 1.7 vCPU-hours."]}}